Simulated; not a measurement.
{"formula": "TaNiAl", "space_group": "Imma", "property": "electric field gradients and quadrupole couplings", "method": {"name": "r²SCAN", "program": "our DFT code", "known_error": "In our tests on 74 crystals, none a known magnet or with a U, 83 quadrupole couplings lay typically 10% from the measured ones, but small ones can be far off, and in four salts with nearly degenerate d orbitals Fe's Mössbauer splittings were mostly 1.6 to 3 times too large."}, "notes": ["The gradients are for atoms at rest. Vzz is the tensor's principal value of largest size. A coupling is the size of eQVzz/h, for the isotope's tabulated quadrupole moment Q (Stone, IAEA, INDC(NDS)-0833, 2021).", "Spin–orbit coupling is left out, which can move the gradients at and beside Ta. In our tests it moved some heavy elements' by next to nothing, and Bi's in Bi₂Se₃ by over half.", "The gradient at Ni is less sure than the known error says. In our repeats of gradients over 0.3 × 10²¹ V/m² that passed our other checks, our DFT code's and VASP's sizes differed by over a quarter at 17 of 48 sites of Ni and 12 of 44 of Ir, against 4% of all others.", "The gradients are those of the magnetic state, whose order, uneven filling of the orbitals or slight distortion can give a site a gradient or an asymmetry that the structure's symmetry forbids. Where it makes a site's atoms differ, the largest is given. An NQR line leaves out the hyperfine field of that order, which would split it."], "caution": "Some of these results are doubtful; see the notes after them.", "structure": {"cell": {"a": 4.861, "b": 4.995, "c": 6.832}, "sites": [["Ta", "4e", 0, 0.25, 0.6254], ["Ni", "4c", 0.25, 0.25, 0.25], ["Al", "4a", 0, 0, 0]], "relaxed_in": "r²SCAN", "starting_structure": "a calculated one from the Alexandria database"}, "values": {"sites": {"Ta": {"Vzz_1e21_V_per_m2": -6.02, "asymmetry": 0.82, "isotope": "181Ta", "quadrupole_coupling_size_MHz": 461, "highest_NQR_line_MHz": 91.7}, "Ni": {"Vzz_1e21_V_per_m2": -1.93, "asymmetry": 0.89, "isotope": "61Ni", "quadrupole_coupling_size_MHz": 7.54, "highest_NQR_line_MHz": 4.24}, "Al": {"Vzz_1e21_V_per_m2": -0.57, "asymmetry": 0.9, "Vzz_axis": "at 51° to its shortest bond (to Ni)", "isotope": "27Al", "quadrupole_coupling_size_MHz": 2.0, "highest_NQR_line_MHz": 0.538}}}, "ground_state": {"method": "r²SCAN", "program": "our DFT code", "energy_above_hull_meV_per_atom": 0, "magnetic_order": "ferromagnetic", "kind_of_order_is_decided_in_this_method": false}, "notes_on_the_results": {"notes": ["By Löwdin's projections, Al's p orbital along the axis of Vzz holds 0.93 electrons, and the two across it 0.85 each on average. These counts move charge from anions to cations, so they compare only between sites with like neighbours, and to about 0.03 electron. In our tests an imbalance of under 0.2 electron followed the gradient poorly.", "At Ta and Ni, a coarser mesh of k-points may change the gradient by up to a quarter, or by 0.04 × 10²¹ V/m² where it is small.", "Where the asymmetry is near 1, Vzz's sign and axis say little.", "The remaining notes are on the crystal's structure and ground state.", "The magnetic order is undecided, since the lowest states are too close to rank with confidence. DFT often gives a metal weak moments that the real one lacks, so this one's may not be real."]}, "run_times": {"this_property": ["Our DFT code, r²SCAN single point with electric field gradients, 2 runs (6 atoms, spin-polarised): 38 s (13×13×13 k-mesh) and 72 s (17×17×17 k-mesh) on 16 vCPUs (AMD EPYC).", "Our DFT code, r²SCAN single point (6 atoms, 10×10×10 k-mesh, spin-polarised): 77 s on 4 vCPUs (AMD EPYC).", "Together these used 34 vCPU-minutes."]}}